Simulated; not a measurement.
{"property": "core-level binding energies and their shifts (XPS)", "surface": "amorphous Si₂N₂O with 1.7 NH₂, 3.4 OH and 3.4 NH per nm²", "species": "Hf(OMe)4 (tetramethoxohafnium), adsorbed whole. Its Hf is bonded to 1 O of the surface. It accepts 5 hydrogen bonds.", "structure_from": "r²SCAN+rVV10 in our DFT code relaxed it, after a search with a learned potential. It's the lowest structure found in which the adsorbate stays whole, and its reactions, which may lead lower, weren't searched for. In that functional it lies at -1.57 eV from the clean slab and the free adsorbate.", "series": ["Core levels after adsorption of compounds of Hf on amorphous Si₂N₂O with 1.7 NH₂, 3.4 OH and 3.4 NH per nm², changing the ligands"], "slab": "The slab was cut from a glass that learned NEP potentials quenched from the melt, and that r²SCAN+rVV10 relaxed to zero stress. Its lower part is held, and the cut bonds there are capped with H. The learned PET-MAD-S 1.6 annealed both the glass and the slab's top, and r²SCAN+rVV10 then chose among several forms. Here its cell has 38 N, 22 O, 35 Si, 36 H, Hf and 4 C in all, on 1.18 nm², which makes 0.85 of the added species per nm². This is one patch of 1.2 nm² of one glass, whose sites differ from each other and from other patches'. Its top has tetrahedra that share an edge, which may be unusually reactive. The clean face is metastable, as a rearranged form of a slab of 115 atoms lies about 2.6 eV lower in r²SCAN+rVV10.", "definition": "A binding energy is the energy that takes one electron out of that atom's core shell, with the other electrons relaxed and the nuclei held, as in the main line of an X-ray photoelectron spectrum (XPS). It counts from the clean face's vacuum level, with the substrate's own lines held where they are on the clean face, as spectra are aligned in practice. A measured spectrum counts from the sample's Fermi level, and so lies several eV lower, so it's the distances between the lines here, the substrate's included, that compare with one. A shift is this line less the other, so that a positive one is a higher binding energy. Its initial-state part is the change in the depth of the shell's Kohn–Sham level without a hole, and its final-state part is the rest, which is negative where the hole is better screened. Satellites, multiplets and vibrations are left out.", "method": "Plane-wave PAW DFT in VASP 6.6.1, in r²SCAN, HSE06 and PBEsol, all on that one structure, with a cutoff of 450 eV, real-space projectors, Gaussian smearing of 0.05 eV, the Γ point, and the Coulomb kernel cut off across the vacuum. The PAW files are N_GW, O, Si_GW, H, Hf_sv_GW and C. Each energy is the difference of two self-consistent total energies, with and without the hole (ΔSCF). The hole is spherical and has no spin, and the rest of the core is frozen. The runs have no spin. The electron leaves the slab. Our own classical correction turns the thin slab, with a hole in every cell, into a thick solid with one hole. It treats the hole as a charge in a layered dielectric (after Komsa and Pasquarello, Phys. Rev. Lett. 110, 095505, 2013), whose permittivity is the slab's own answer to a field in r²SCAN. With a hole the bands' fillings are held, with few or no empty bands, so VASP's warnings of too few bands and of their order are expected. The energy is minimised until a step gains under 3 meV, or for at most 16 steps (twice, if those still gain over 30), in PBEsol from the ground state's orbitals, and then in each other functional from the last one's. That aims at the state which grows out of the ground state, though where the hole pulls an empty level down, electrons can drift into it. Charges are Bader's, from critic2, and count the hole's own. They're only a rough guide to a shift, since a hole makes its atom's basin swell, and the border between two atoms of one element moves easily. So a species' gain of Bader electrons overstates what the hole draws from the slab, most of all where its atom is bonded to the surface. A bond here is a distance within about 0.4 Å of the sum of two covalent radii.", "scale": "The calculation gives only differences, so each functional is made to match one measured line of each element, which no shift depends on: Hf 4f7/2 at 14.2 eV from the Fermi level in hafnium (as given by the X-Ray Data Booklet), with HSE06 made to match r²SCAN on HfCl4 gas instead; O 1s at 539.9 eV in H2O gas (as given by Ozaki et al., 2016); C 1s at 290.84 eV in CH4 gas (as given by Wang and Chong, 2025); N 1s at 405.52 eV in NH3 gas (as given by Jana and Herbert, 2023); Si 2p3/2 at 107.1 eV in SiH4 gas (our estimate from the 107.3 eV that Ozaki et al., 2016 give for Si 2p, which we take for the doublet's centre). ", "known_errors": "Our lab check was on OH, water and small molecules on oxides, half of them on TiO₂. r²SCAN missed 14 measured shifts between two lines of one element in one sample by 0.30 eV on average, or 11% of their mean size (HSE06 by 0.31 eV and PBEsol by 0.29 eV), and by 1.1 at most, and had the right sign in 14 of the 14 of 0.2 eV or more. It missed 4 distances between lines of unlike elements by 0.34 eV on average, or 0.16% (HSE06 by 0.26 eV and PBEsol by 0.53 eV), and by 0.5 at most. That met our own marks. It had no case like this one, with such a species on this sort of substrate, so these values' errors may be larger. A transition metal's own line in a compound is less sure: r²SCAN missed 6 measured shifts of Ti, Cr, Fe and Co between gases by 0.45 eV on average, or 18% (HSE06 by 0.30 eV). The scale of Hf is set in a metallic crystal, and carries over to other materials less well. On such scales r²SCAN's binding energies of gases were off from measurements by -0.1 to +0.1 eV for Sn, -1.2 to -0.3 eV for Ti, -1.1 to -0.3 eV for Cr, +0.3 to +0.4 eV for Fe and +0.2 to +0.9 eV for Co (at most 0.3%), and no other element was tested. A distance between such a line and another element's has that error too, and shifts between like compounds should be surer. On the molecules by which we chose the PAW files, r²SCAN's shifts differed on average from those of all-electron PySCF, whose whole core relaxes, by 0.04 eV for Hf (2%; 3 molecules; 0.25 eV in the final-state part alone), 0.03 eV for O (2%; 8 molecules; 0.05 eV in the final-state part alone), 0.05 eV for C (1%; 10 molecules; 0.03 eV in the final-state part alone), 0.04 eV for N (1%; 8 molecules; 0.02 eV in the final-state part alone) and 0.18 eV for Si (7%; 6 molecules; 0.11 eV in the final-state part alone). In tests on a few insulators and semiconductors, a line moved by 0.03 eV on average and 0.16 at most with the holes twice as far apart, at the same coverage (21 holes, in PBEsol); by 0.03 eV on average and 0.10 at most with a thicker slab (9 holes, in PBEsol); by 0.01 eV on average and 0.08 at most with a finer k-mesh (15 holes, in PBEsol); by 0.03 eV on average and 0.13 at most with a cutoff of 600 eV and exact projectors (9 holes, in r²SCAN). Between our thin slabs of one compound, the distance of the substrate's own lines from each other varies by up to about 0.4 eV (0.7 in SrTiO₃). No shift of a surface species from a free molecule was checked against measurements, and such a one also has the error of the face's vacuum level. The lines are for this coverage, and include the field of the species in the other cells. In three PBEsol tests outside metals, a quarter of the coverage moved a line by 0.14 to 0.37 eV, or 14 to 27% of the species' change to the vacuum level. A line also depends on its structure: bonds 0.02 Å shorter moved one molecule's Hf 4f by 0.22 eV.", "substrate": {"about": "Its own lines are of a hole on one atom near the clean slab's middle, which is only 5 Å under its outermost atoms, moved by their initial-state shifts to the mean of that element's atoms there.", "binding_energy_eV": {"Si 2p3/2": {"r²SCAN": 106.66, "HSE06": 106.7, "PBEsol": 106.46}, "N 1s": {"r²SCAN": 402.2, "HSE06": 402.26, "PBEsol": 402.29}, "O 1s": {"r²SCAN": 536.35, "HSE06": 536.32, "PBEsol": 536.35}}, "standard_deviation_of_those_atoms'_levels_in_r²SCAN_eV": {"Si": 0.25, "N": 0.28, "O": 0.31}, "electronic_permittivity_in_the_slab's_middle_in_r²SCAN": 3.4, "change_of_the_vacuum_level_from_the_clean_face's_in_r²SCAN_eV": -0.37}, "lines": [{"line": "Hf 4f7/2", "atom": "Hf1", "which_is": "Hf in Hf(OMe)4, bonded to 4 O, and to O of the surface", "atoms_like_it_with_itself": 1, "bond_lengths_ang": {"O": [1.91, 1.94, 2.0, 2.05], "surface O": [2.24]}, "height_over_the_clean_face's_outermost_heavy_atom_ang": 0.9, "binding_energy_eV": {"r²SCAN": 21.25, "HSE06": 21.27, "PBEsol": 20.9}, "shifts": [{"from": "free Hf(OMe)4's Hf bonded to 4 O", "eV": {"r²SCAN": -0.28, "HSE06": -0.27, "PBEsol": -0.3}, "initial-state_part_in_r²SCAN_eV": 0.62, "final-state_part_in_r²SCAN_eV": -0.9}], "in_r²SCAN": {"bader_charge_without_and_with_the_hole_e": [2.6, 2.74], "species'_gain_of_bader_electrons_with_the_hole": 0.15, "correction_for_the_hole's_images_already_included_eV": 3.07}}, {"line": "O 1s", "atom": "O2", "which_is": "O in Hf(OMe)4, bonded to C and Hf", "atoms_like_it_with_itself": 4, "bond_lengths_ang": {"C": [1.41], "Hf": [1.94]}, "hydrogen_bonds": ["accepted from N, 2.26 Å from the H"], "height_over_the_clean_face's_outermost_heavy_atom_ang": 0.9, "binding_energy_eV": {"r²SCAN": 536.25, "HSE06": 536.23, "PBEsol": 536.34}, "shifts": [{"from": "the substrate's own line", "eV": {"r²SCAN": -0.11, "HSE06": -0.09, "PBEsol": -0.01}, "initial-state_part_in_r²SCAN_eV": -0.2, "final-state_part_in_r²SCAN_eV": 0.09}, {"from": "free Hf(OMe)4's O bonded to C and Hf", "eV": {"r²SCAN": -0.64, "HSE06": -0.64, "PBEsol": -0.67}, "initial-state_part_in_r²SCAN_eV": 0.31, "final-state_part_in_r²SCAN_eV": -0.95}], "in_r²SCAN": {"bader_charge_without_and_with_the_hole_e": [-1.23, -0.7], "species'_gain_of_bader_electrons_with_the_hole": 0.09, "range_of_the_like_atoms'_initial-state_shifts_from_this_one_eV": [-0.16, 0.17], "correction_for_the_hole's_images_already_included_eV": 3.04}}, {"line": "C 1s", "atom": "C3", "which_is": "C in Hf(OMe)4, bonded to 3 H and O", "atoms_like_it_with_itself": 4, "bond_lengths_ang": {"H": [1.1, 1.1, 1.1], "O": [1.41]}, "height_over_the_clean_face's_outermost_heavy_atom_ang": 1.5, "binding_energy_eV": {"r²SCAN": 291.2, "HSE06": 291.23, "PBEsol": 291.12}, "shifts": [{"from": "free Hf(OMe)4's C bonded to 3 H and O", "eV": {"r²SCAN": -0.78, "HSE06": -0.78, "PBEsol": -0.81}, "initial-state_part_in_r²SCAN_eV": 0.14, "final-state_part_in_r²SCAN_eV": -0.92}], "in_r²SCAN": {"bader_charge_without_and_with_the_hole_e": [0.49, -0.56], "species'_gain_of_bader_electrons_with_the_hole": 0.08, "range_of_the_like_atoms'_initial-state_shifts_from_this_one_eV": [-0.01, 0.27], "correction_for_the_hole's_images_already_included_eV": 3.08}}, {"line": "O 1s", "atom": "O4", "which_is": "surface O bonded to H and Si, and to Hf of the species", "atoms_like_it_with_itself": 1, "bond_lengths_ang": {"H": [1.0], "Si": [1.68], "species Hf": [2.24]}, "hydrogen_bonds": ["donated to O, 1.53 Å from the H"], "height_over_the_clean_face's_outermost_heavy_atom_ang": -1.3, "binding_energy_eV": {"r²SCAN": 537.31, "HSE06": 537.31, "PBEsol": 537.23}, "shifts": [{"from": "the substrate's own line", "eV": {"r²SCAN": 0.96, "HSE06": 0.99, "PBEsol": 0.88}, "initial-state_part_in_r²SCAN_eV": 0.71, "final-state_part_in_r²SCAN_eV": 0.25}], "in_r²SCAN": {"bader_charge_without_and_with_the_hole_e": [-1.5, -0.89], "correction_for_the_hole's_images_already_included_eV": 2.76}}], "agreement_of_the_functionals": {"shifts_whose_sign_they_agree_on": 4, "shifts_whose_sign_they_disagree_on": 0, "other_shifts_within_0.1_eV_of_zero_in_one_or_more": 1, "their_mean_span": "0.06 eV, or 11% of the shifts' mean size"}, "clean_face's_top_atoms'_binding_energies_in_r²SCAN_eV": ["O bonded to H and Si, 1.0 Å deep: 537.09", "O bonded to H and Si, 0.4 Å deep: 537.96", "O bonded to 2 Si, 2.8 Å deep: 536.64"], "structure": {"about": "In Å, with z along the outward normal. The atoms with lines are numbered, and the rest of the species and the slab's nearest atoms follow.", "cell_ang": [[10.922, 0.0, 0.0], [0.068, 10.791, 0.0], [0.0, 0.0, 26.0]], "atoms": ["Hf1 0.00 0.00 0.00", "O2 -0.35 -1.90 0.05", "C3 2.94 0.98 0.58", "O4 0.16 0.00 -2.23", "O 1.90 0.56 -0.26", "H 2.96 2.07 0.65", "H 2.82 0.58 1.60", "H 3.90 0.64 0.19", "C -2.61 1.53 0.51", "O -1.68 1.07 -0.47", "H -3.61 1.58 0.06", "H -2.65 0.85 1.37", "H -2.32 2.53 0.87", "C -0.01 1.01 3.13", "O -0.03 0.45 1.86", "H 0.13 0.24 3.90", "H -0.95 1.54 3.34", "H 0.81 1.74 3.22", "C -0.01 -3.12 0.67", "H -0.31 -3.11 1.72", "H -0.51 -3.95 0.17", "H 1.07 -3.30 0.61", "H -0.25 0.75 -2.76", "H -1.10 2.52 -1.05", "Si 1.22 -0.84 -3.22", "H -3.00 0.34 -1.70", "H 2.12 2.24 -1.75", "H -2.16 -2.76 -0.99", "H 2.42 -1.39 -1.30", "H -4.73 -7.13 -0.48", "O -3.93 0.11 -1.82", "O -0.36 2.00 -3.63", "O -0.49 3.28 -1.28", "H -2.96 -4.23 -0.78", "O 2.69 -4.32 -1.22", "N 2.13 -1.81 -2.17", "H 0.11 -4.73 -2.31", "N 0.23 -1.78 -4.28", "N 2.15 0.21 -4.23", "N -2.87 -3.39 -1.34", "N 0.47 -3.93 -2.81", "Si 0.26 3.21 -2.70", "Si 2.09 -3.48 -2.47", "N 1.94 2.97 -2.44", "N -4.74 -6.21 -0.91", "H 4.12 -1.14 -2.67"]}, "run_times": ["the ground state of a slab in VASP, in PBEsol and then r²SCAN and then HSE06, with its answer to a field (136 atoms): 963 s on 16 vCPUs (Intel Xeon).", "a core hole of a slab in VASP, in PBEsol and then r²SCAN and then HSE06, 4 runs (136 atoms): 627 to 990 s each on 16 vCPUs (AMD EPYC, Intel Xeon)."]}